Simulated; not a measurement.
{"formula": "CaZr4N6", "space_group": "Cmcm", "property": "band gap under pressure", "method": {"name": "r²SCAN, from cells of slightly less and more volume with the shape and atoms relaxed, at 0 K", "program": "dft", "known_error": "In our tests of r²SCAN on nine mostly stiff crystals without moments, the gap's dE/d ln V was on average 1.0 eV from the measured one and its dE/dP 7 meV per GPa, though a soft crystal's error per GPa can be many times that."}, "values": {"gap_slope_with_pressure_meV_per_GPa": -12.3, "gap_slope_with_log_volume_eV": 2.26, "least_direct_gap_slope_with_log_volume_eV": 2.42, "hydrostatic_bulk_modulus_GPa": 183}, "structure": {"cell": {"a": 3.218, "b": 10.722, "c": 16.601}, "sites": [["Ca", "4c", 0, 0.154, 0.25], ["Zr", "8f", 0, 0.1022, 0.6411], ["Zr", "8f", 0, 0.3679, 0.5486], ["N", "4a", 0, 0, 0], ["N", "4c", 0, 0.8141, 0.25], ["N", "8f", 0, 0.2657, 0.0795], ["N", "8f", 0, 0.4726, 0.6546]], "relaxed_in": "r²SCAN", "starting_structure": "a calculated one from the Alexandria database"}, "ground_state": {"method": "r²SCAN", "program": "dft", "energy_above_hull_meV_per_atom": 0, "band_gap_eV": 1.02, "magnetic_order": "none"}, "notes_on_the_results": {"notes": ["With 2% less and more volume (steps of 0.02 in ln V), and the shape and atoms relaxed, the pressure changes by +3.82 and −3.51 GPa, which is a bulk modulus of 183 GPa. Each 1% of volume changes a by 0.27%, b by 0.25% and c by 0.48%.", "The r²SCAN gap changes by −44 meV when squeezed and by +46 meV when stretched, so dE/d ln V is 2.26 eV and dE/dP is −12.3 meV per GPa.", "The least direct gap changes by −46 meV when squeezed and by +51 meV when stretched, so its dE/d ln V is 2.42 eV and its dE/dP is −13.2 meV per GPa.", "The remaining notes are on the crystal's structure and ground state.", "At its size, the gap in r²SCAN is typically 20 to 40% too narrow, by our tests, and can be under half the real one."]}, "run_times": {"this_property": ["r²SCAN relaxation in a fixed cell, 6 runs (22 atoms, 160 k-points): from 14 s (3 steps) to 28 s (5 steps) on 16 vCPUs (AMD EPYC), summing to 2.1 min.", "r²SCAN single point with band energies, 3 runs (22 atoms, 40 k-points, bands at 30 k-points): 9 to 10 s each on 16 vCPUs (AMD EPYC), summing to 28 s.", "Together these used 41 vCPU-minutes."]}}